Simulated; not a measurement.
{"material": "amorphous B₀.₅Ti₀.₅O₁.₀₇N₀.₄₆ on SiGe₃", "family": "amorphous insulators on silicon, germanium and other cubic channels", "design": {"channel": "SiGe3", "host": "B", "guest": "Ti", "share": 0.5, "nitrogen": 0.3}, "what": "one cell of amorphous B₀.₅Ti₀.₅O₁.₀₇N₀.₄₆", "formula": "Ti24B24N22O51", "method": "Quenched from the melt with the learned potential PET-MAD, which also gave the vibrations, and relaxed with its cell in r²SCAN (our DFT code). The gap with vibrations is from one snapshot, so its difference from the gap at rest is noisy. A gap is at Γ. It passes over one filled level for every 20 anions, and up to as many empty ones that are spread over fewer than ten atoms. The optical permittivity is from r²SCAN in VASP.", "check_against_measurements": {"summary": "This method failed its check, against internal photoemission from one group on 12 channels and photoemission from seven groups on silicon. Between channels, a change in the insulator's conduction edge over the channel's valence edge was 0.68 eV off (root mean square), where 0.5 was allowed and predicting no change gives 0.70. A change of insulator was 0.69 eV off for electrons, against 0.64, and 0.87 for holes, against 0.92. Without silica, both were about twice as far off as predicting no change. Against internal photoemission, the conduction edges of insulators other than silica lay 0.5 eV too low on silicon, on average, and 0.5 eV too high on germanium. Barriers for holes were 0.7 eV too high on average, and Al₂O₃'s and HfO₂'s on silicon 0.9 to 2.3 eV too high. Nine of the alloy channels weren't compared, SiGe among them. The channel's gap, which the barrier for electrons subtracts, is unchecked, as are the density, the permittivity and the bonds.", "properties": {}}, "caveats": ["By our own rule, a cell is partly crystallised if its cations' strongest Bragg peak is over half a perfect crystal's. Glassy ones have 0.15 to 0.4 of it, and some lie between.", "The hybrid's gaps of these glasses can miss those of real films by about 2 eV either way. Silica's is 9.9 eV against a measured 8.9 (Afanas'ev and Stesmans, 2000)."], "quench_ps": 15.3, "partly_crystallised": false, "density_g_cm3": 2.722, "optical_permittivity_zz": 3.893, "gap_ev": {"r2scan": 2.667, "hse06": 3.694, "dielectric_dependent_pbe0": 4.512, "dielectric_dependent_pbe0_with_vibrations": 4.404}, "cations": {"B": {"anions_around": 2.958, "median_bond_angstrom": 1.39}, "Ti": {"anions_around": 5.25, "median_bond_angstrom": 1.944}}, "largest_force_left_ev_angstrom": 0.05, "structure_from_learned_potential": {"lattice_angstrom": [[11.612, 0.0, 0.0], [0.0, 11.612, 0.0], [0.0, 0.0, 11.612]], "sites_fractional": [["N", 0.6945, 0.2685, 0.8431], ["O", 0.8846, 0.0165, 0.3137], ["N", 0.514, 0.1347, 0.9588], ["O", 0.3615, 0.5149, 0.9163], ["N", 0.5744, 0.6502, 0.9683], ["O", 0.4806, 0.5222, 0.1221], ["O", 0.7164, 0.4916, 0.1595], ["Ti", 0.2461, 0.2734, 0.0439], ["Ti", 0.4465, 0.8486, 0.543], ["O", 0.8803, 0.6016, 0.028], ["O", 0.2342, 0.9489, 0.0239], ["N", 0.8647, 0.1791, 0.7902], ["O", 0.2267, 0.3942, 0.7022], ["N", 0.513, 0.2868, 0.7493], ["B", 0.5765, 0.9797, 0.3622], ["N", 0.3422, 0.3085, 0.8969], ["Ti", 0.9603, 0.0847, 0.6933], ["B", 0.4128, 0.4095, 0.9154], ["Ti", 0.8841, 0.5395, 0.1917], ["Ti", 0.8328, 0.3458, 0.794], ["O", 0.7571, 0.9451, 0.6858], ["Ti", 0.4605, 0.5209, 0.2784], ["Ti", 0.6293, 0.506, 0.0137], ["B", 0.2112, 0.0625, 0.0049], ["Ti", 0.8185, 0.1204, 0.4135], ["Ti", 0.1823, 0.2617, 0.796], ["B", 0.9373, 0.6976, 0.7453], ["O", 0.2762, 0.6206, 0.1201], ["O", 0.7886, 0.8201, 0.0124], ["B", 0.7052, 0.479, 0.281], ["B", 0.4681, 0.6058, 0.6532], ["B", 0.0238, 0.8851, 0.7641], ["O", 0.5368, 0.2459, 0.3398], ["O", 0.9802, 0.6189, 0.6669], ["Ti", 0.4065, 0.6298, 0.017], ["Ti", 0.6753, 0.6561, 0.8151], ["B", 0.1526, 0.1155, 0.215], ["O", 0.2813, 0.7265, 0.9264], ["O", 0.7752, 0.3709, 0.6471], ["N", 0.3211, 0.1887, 0.6872], ["Ti", 0.3957, 0.3405, 0.6406], ["N", 0.9412, 0.447, 0.8864], ["B", 0.7552, 0.1556, 0.8472], ["N", 0.7434, 0.5122, 0.8903], ["O", 0.3448, 0.9148, 0.6445], ["B", 0.9722, 0.9907, 0.2412], ["O", 0.637, 0.8155, 0.8488], ["O", 0.1158, 0.5269, 0.973], ["N", 0.938, 0.6911, 0.2305], ["Ti", 0.8352, 0.3652, 0.4569], ["B", 0.2784, 0.1758, 0.5713], ["O", 0.0007, 0.4521, 0.1587], ["B", 0.0506, 0.6966, 0.2853], ["B", 0.8596, 0.5266, 0.9361], ["N", 0.7134, 0.0505, 0.8953], ["O", 0.5753, 0.909, 0.6027], ["O", 0.1211, 0.5389, 0.5408], ["O", 0.5257, 0.3228, 0.5346], ["Ti", 0.2079, 0.9405, 0.577], ["O", 0.2758, 0.8314, 0.2479], ["O", 0.2161, 0.1809, 0.2902], ["B", 0.2079, 0.8221, 0.3451], ["Ti", 0.1369, 0.6767, 0.9062], ["O", 0.889, 0.094, 0.5525], ["O", 0.9672, 0.4074, 0.5345], ["N", 0.648, 0.0664, 0.3408], ["O", 0.5689, 0.1494, 0.1616], ["B", 0.607, 0.0468, 0.958], ["B", 0.6553, 0.9856, 0.6447], ["O", 0.1806, 0.5927, 0.7248], ["N", 0.0894, 0.7533, 0.0348], ["O", 0.1201, 0.3891, 0.402], ["O", 0.6324, 0.1009, 0.644], ["O", 0.5813, 0.9517, 0.0243], ["Ti", 0.9301, 0.7765, 0.0912], ["O", 0.6084, 0.7798, 0.1914], ["O", 0.4373, 0.6684, 0.3261], ["B", 0.5829, 0.1557, 0.277], ["O", 0.4435, 0.6987, 0.5836], ["Ti", 0.2465, 0.3195, 0.3523], ["N", 0.3839, 0.5125, 0.6658], ["O", 0.0795, 0.0372, 0.2616], ["Ti", 0.2457, 0.806, 0.0809], ["O", 0.2227, 0.0857, 0.5238], ["O", 0.0355, 0.7639, 0.7948], ["O", 0.2202, 0.3818, 0.1634], ["Ti", 0.6303, 0.806, 0.0349], ["N", 0.8122, 0.4764, 0.3399], ["Ti", 0.1507, 0.5212, 0.148], ["O", 0.0756, 0.1899, 0.7044], ["N", 0.8259, 0.7227, 0.7784], ["B", 0.0555, 0.4286, 0.9285], ["N", 0.5353, 0.3942, 0.9345], ["Ti", 0.7766, 0.89, 0.8339], ["O", 0.9558, 0.9176, 0.1504], ["O", 0.9418, 0.9464, 0.8228], ["N", 0.7032, 0.2522, 0.4751], ["O", 0.3905, 0.2304, 0.1049], ["N", 0.4935, 0.9018, 0.3797], ["O", 0.2459, 0.1166, 0.9023], ["O", 0.6, 0.4755, 0.3322], ["O", 0.3028, 0.2717, 0.5028], ["B", 0.5874, 0.2761, 0.4421], ["B", 0.4884, 0.1749, 0.0758], ["Ti", 0.4633, 0.7976, 0.2494], ["B", 0.0674, 0.4448, 0.491], ["O", 0.3581, 0.4289, 0.3417], ["B", 0.5801, 0.3129, 0.8538], ["O", 0.4162, 0.7871, 0.0868], ["N", 0.0791, 0.9375, 0.6717], ["Ti", 0.4043, 0.1742, 0.8358], ["O", 0.0921, 0.796, 0.3355], ["O", 0.2529, 0.8437, 0.4522], ["O", 0.8955, 0.2467, 0.3703], ["Ti", 0.652, 0.2585, 0.6441], ["B", 0.09, 0.5853, 0.6439], ["O", 0.5731, 0.6013, 0.7072], ["N", 0.1169, 0.3225, 0.9268], ["B", 0.267, 0.5064, 0.6996], ["N", 0.1679, 0.1358, 0.0929], ["O", 0.1226, 0.6033, 0.2819]]}, "structure_after_r2scan": {"lattice_angstrom": [[11.629, -0.008, -0.042], [-0.008, 11.79, 0.046], [-0.042, 0.046, 11.269]], "sites_fractional": [["N", 0.6958, 0.2641, 0.8496], ["O", 0.8823, 0.0117, 0.3172], ["N", 0.5117, 0.1258, 0.9551], ["O", 0.3654, 0.5131, 0.9162], ["N", 0.5743, 0.6478, 0.9658], ["O", 0.4819, 0.5262, 0.1272], ["O", 0.7208, 0.4977, 0.1633], ["Ti", 0.2451, 0.2673, 0.0471], ["Ti", 0.4344, 0.8529, 0.5464], ["O", 0.8839, 0.6042, 0.0282], ["O", 0.2349, 0.9503, 0.0145], ["N", 0.8693, 0.1753, 0.8056], ["O", 0.2292, 0.3962, 0.6976], ["N", 0.5144, 0.2903, 0.7498], ["B", 0.5731, 0.9782, 0.3665], ["N", 0.3426, 0.3091, 0.9005], ["Ti", 0.9647, 0.0888, 0.6987], ["B", 0.4148, 0.4084, 0.9199], ["Ti", 0.8899, 0.5404, 0.1951], ["Ti", 0.839, 0.3359, 0.8025], ["O", 0.7495, 0.9441, 0.6792], ["Ti", 0.4653, 0.525, 0.2873], ["Ti", 0.6308, 0.5069, 0.015], ["B", 0.2078, 0.0621, 0.0007], ["Ti", 0.817, 0.1189, 0.4141], ["Ti", 0.1839, 0.2682, 0.7944], ["B", 0.9368, 0.6987, 0.7403], ["O", 0.2763, 0.621, 0.1193], ["O", 0.7856, 0.8179, 0.0153], ["B", 0.7105, 0.4811, 0.2876], ["B", 0.4661, 0.6082, 0.6511], ["B", 0.0195, 0.8871, 0.7642], ["O", 0.54, 0.2469, 0.3328], ["O", 0.9796, 0.6164, 0.6657], ["Ti", 0.4068, 0.629, 0.0166], ["Ti", 0.6762, 0.6553, 0.811], ["B", 0.1475, 0.1137, 0.2157], ["O", 0.2807, 0.7254, 0.9194], ["O", 0.7838, 0.3599, 0.6498], ["N", 0.322, 0.1931, 0.6837], ["Ti", 0.4004, 0.3446, 0.6343], ["N", 0.9401, 0.4457, 0.8907], ["B", 0.7558, 0.1521, 0.8534], ["N", 0.7434, 0.5149, 0.8911], ["O", 0.3353, 0.9221, 0.6518], ["B", 0.9716, 0.9876, 0.2454], ["O", 0.6367, 0.812, 0.8451], ["O", 0.1182, 0.5278, 0.9714], ["N", 0.9399, 0.6929, 0.2331], ["Ti", 0.8419, 0.3579, 0.4603], ["B", 0.2785, 0.1806, 0.5655], ["O", 0.0042, 0.4533, 0.1583], ["B", 0.0526, 0.6981, 0.2892], ["B", 0.8602, 0.528, 0.9366], ["N", 0.7108, 0.0457, 0.8944], ["O", 0.5612, 0.919, 0.6065], ["O", 0.1165, 0.5395, 0.5317], ["O", 0.5291, 0.3278, 0.5299], ["Ti", 0.2036, 0.9506, 0.5767], ["O", 0.2745, 0.8299, 0.2449], ["O", 0.2122, 0.1838, 0.2867], ["B", 0.2101, 0.8235, 0.3463], ["Ti", 0.1371, 0.676, 0.8999], ["O", 0.8857, 0.0992, 0.5582], ["O", 0.9773, 0.3943, 0.5392], ["N", 0.6439, 0.0651, 0.3483], ["O", 0.5693, 0.1384, 0.1599], ["B", 0.6039, 0.0399, 0.9561], ["B", 0.6474, 0.9895, 0.6435], ["O", 0.1811, 0.5906, 0.7198], ["N", 0.0914, 0.7536, 0.0307], ["O", 0.1204, 0.3911, 0.3914], ["O", 0.6305, 0.1044, 0.6444], ["O", 0.577, 0.9452, 0.0223], ["Ti", 0.9307, 0.7775, 0.0903], ["O", 0.6074, 0.7723, 0.1946], ["O", 0.4364, 0.6692, 0.3348], ["B", 0.5828, 0.152, 0.2779], ["O", 0.4345, 0.7064, 0.5927], ["Ti", 0.2469, 0.3234, 0.3416], ["N", 0.3849, 0.5137, 0.6593], ["O", 0.0773, 0.0371, 0.2693], ["Ti", 0.2465, 0.8088, 0.073], ["O", 0.2205, 0.0921, 0.519], ["O", 0.0353, 0.7671, 0.7855], ["O", 0.2265, 0.383, 0.1634], ["Ti", 0.6278, 0.8019, 0.0332], ["N", 0.8194, 0.4727, 0.3451], ["Ti", 0.1546, 0.5221, 0.1492], ["O", 0.0758, 0.195, 0.7028], ["N", 0.8262, 0.7233, 0.7752], ["B", 0.0559, 0.4297, 0.9313], ["N", 0.537, 0.3912, 0.9411], ["Ti", 0.773, 0.8913, 0.8309], ["O", 0.9592, 0.915, 0.1522], ["O", 0.937, 0.9433, 0.8256], ["N", 0.7048, 0.2551, 0.4731], ["O", 0.3876, 0.2159, 0.1076], ["N", 0.4896, 0.9008, 0.3799], ["O", 0.2437, 0.1235, 0.8998], ["O", 0.6066, 0.48, 0.3413], ["O", 0.3047, 0.2751, 0.4961], ["B", 0.5905, 0.2804, 0.4366], ["B", 0.4856, 0.1639, 0.0751], ["Ti", 0.4635, 0.794, 0.2502], ["B", 0.0695, 0.4411, 0.4868], ["O", 0.3623, 0.4312, 0.345], ["B", 0.5825, 0.313, 0.8578], ["O", 0.4163, 0.7851, 0.082], ["N", 0.0749, 0.9476, 0.6742], ["Ti", 0.4033, 0.1773, 0.8349], ["O", 0.0953, 0.7939, 0.3432], ["O", 0.2577, 0.8511, 0.4546], ["O", 0.8953, 0.2416, 0.3665], ["Ti", 0.6523, 0.2579, 0.6447], ["B", 0.0884, 0.5838, 0.6387], ["O", 0.5748, 0.6015, 0.6991], ["N", 0.117, 0.3254, 0.9288], ["B", 0.2681, 0.5068, 0.6936], ["N", 0.16, 0.1304, 0.09], ["O", 0.1226, 0.6052, 0.2835]]}, "run_times": ["r²SCAN and HSE06 on the channel's crystal in our DFT code (8 atoms): 227 s on 16 vCPUs (AMD EPYC).", "melt, quench and vibrations of the glass with PET-MAD, 6 runs (121 atoms): 1,497 to 3,290 s each on 4 vCPUs (AMD EPYC, Intel Xeon).", "r²SCAN relaxation of the glass in our DFT code, 6 runs (121 atoms): 333 to 640 s each on 16 vCPUs (AMD EPYC, Intel Xeon).", "levels of the glass in our DFT code, once with HSE06 and twice with dielectric-dependent PBE0, 6 runs (121 atoms): 340 to 1,457 s each on 16 vCPUs (AMD EPYC, Intel Xeon).", "melt and quench of the insulator on the channel with PET-MAD, 10 runs (248 atoms): 728 to 1,962 s each on 16 vCPUs (AMD EPYC, Intel Xeon).", "r²SCAN relaxation of the stack in our DFT code, 10 runs (248 atoms): 238 to 634 s each on 16 vCPUs (AMD EPYC, Intel Xeon)."]}